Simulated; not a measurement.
{"formula": "ScMoGa", "space_group": "Imma", "property": "electric field gradients and quadrupole couplings", "method": {"name": "r²SCAN", "program": "dft", "known_error": "In our tests on 74 crystals, 83 quadrupole couplings of various elements lay typically 10% from the measured ones, and within 25% four times in five, though small ones can be far off."}, "notes": ["The gradients are for atoms at rest. Vzz is the tensor's principal value of largest size. A coupling is the size of eQVzz/h, for the isotope's tabulated quadrupole moment Q (Stone, IAEA, INDC(NDS)-0833, 2021)."], "caution": "Some of these results are doubtful; see the notes after them.", "structure": {"cell": {"a": 5.162, "b": 5.33, "c": 7.666}, "sites": [["Sc", "4e", 0, 0.25, 0.616], ["Mo", "4c", 0.25, 0.25, 0.25], ["Ga", "4a", 0, 0, 0]], "relaxed_in": "r²SCAN", "starting_structure": "a calculated one from the Alexandria database"}, "values": {"sites": {"Sc": {"Vzz_1e21_V_per_m2": -1.39, "asymmetry": 0.08, "isotope": "45Sc", "quadrupole_coupling_size_MHz": 7.38, "highest_NQR_line_MHz": 1.58}, "Mo": {"Vzz_1e21_V_per_m2": 7.03, "asymmetry": 0.2, "isotope": "95Mo", "quadrupole_coupling_size_MHz": 3.74, "highest_NQR_line_MHz": 1.11}, "Ga": {"Vzz_1e21_V_per_m2": 12.4, "asymmetry": 0.56, "Vzz_axis": "at 28° to its shortest bond (to Ga)", "isotope": "69Ga", "quadrupole_coupling_size_MHz": 51.2, "highest_NQR_line_MHz": 26.9}}}, "ground_state": {"method": "r²SCAN", "program": "dft", "energy_above_hull_meV_per_atom": 74, "magnetic_order": "none"}, "notes_on_the_results": {"notes": ["By Löwdin's projections, Ga's p orbital along the axis of Vzz holds 0.70 electrons, and the two across it 0.95 each on average. These counts move charge from anions to cations, so they compare only between sites with like neighbours, and to about 0.03 electron. In our tests such counts followed large changes of a gradient, but not always those of about 10%.", "At Sc and Mo, a coarser mesh of k-points may change the gradient by up to a quarter, or by 0.04 × 10²¹ V/m² where it is small."]}, "run_times": {"this_property": ["r²SCAN single point with electric field gradients, 2 runs (6 atoms): 9 s (1,944 k-points) and 18 s (3,840 k-points) on 16 vCPUs (AMD EPYC).", "r²SCAN single point (6 atoms, 800 k-points): 11 s on 4 vCPUs (AMD EPYC).", "Together these used 7.9 vCPU-minutes."]}}